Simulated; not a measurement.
{"formula": "CsPrS2", "space_group": "R-3m", "property": "point defect", "of": {"defect": "Pr on Cs's site"}, "method": {"name": "HSE06 supercell at one k-point, with the atoms held where r²SCAN+rVV10 left them after a search in PBEsol, and corrected for its size, with the 4f electrons of Pr held in the core, as many as Pr³⁺ has", "program": "VASP 6.6.1, with our DFT code for the band gap and the permittivities, and pydefect 0.10.1 for the correction", "known_error": "This sort of defect wasn't checked systematically, but donors' levels deeper than 0.1 eV were 0.3 eV from measured ones on average, and anion vacancies' 0.5 eV; any level at which the 4f shell of Pr gains or loses an electron is missing, and so is any charge that needs one."}, "notes": ["Charges from +2 to 0 were calculated, in a supercell of 48 atoms whose images lie 12.0 Å apart. There, at one mean-value k-point, away from Γ, VASP relaxed 13 defect structures with PBEsol, and then, with r²SCAN+rVV10, the best at each charge that the defect held. A relaxation stops, often at its first step in the second functional, once it is predicted to gain under 4 meV more in the first or 8 meV in the second, and that gain is counted. One that runs out of steps may have up to 50 meV left. The size correction (after Kumagai and Oba) uses a static permittivity of 8.7 to 14.5 by axis.", "Each charge's spin was chosen at a k-point that splits degenerate levels, and in PBEsol unless another came close there, so a higher one may be the true one. Only the nearest neighbours are listed, so longer bonds may be left out.", "The remaining notes are on the crystal's structure and ground state.", "Pr is calculated as trivalent, with its 4f electrons held in the core, so their moment and levels are left out. Its PAW file is pslibrary's, regenerated with an added f projector that was set by agreement with VASP.", "The gap in r²SCAN+rVV10 is usually too narrow, but the 4f levels that are left out, above all Pr's and Tb's, can really lie inside a wide gap, and make the real one narrower still."], "caution": "Some of these results are doubtful; see the notes after them.", "structure": {"cell": {"a": 4.242, "c": 24.194}, "sites": [["Cs", "3a", 0, 0, 0], ["Pr", "3b", 0, 0, 0.5], ["S", "6c", 0, 0, 0.23]], "relaxed_in": "r²SCAN+rVV10", "starting_structure": "a calculated one from the Materials Project"}, "values": {"host_band_gap_eV": 3.01, "stable_charges": [2, 1, 0], "further_charges_may_be_stable": true, "transition_levels": [{"charges": "+2/+1", "above_valence_band_eV": 2.68, "below_conduction_band_eV": 0.33}, {"charges": "+1/0", "above_valence_band_eV": null, "below_conduction_band_eV": null}]}, "ground_state": {"method": "r²SCAN+rVV10", "program": "our DFT code", "energy_above_hull_meV_per_atom": 0, "magnetic_order_without_4f_moments": "none"}, "notes_on_the_results": {"notes": ["VASP then ran HSE06 on four of the defect's structures and on the perfect cell, with the atoms held. Those are the states that were stable in r²SCAN or might become so, and the hybrid hasn't tested any other charge. The valence-band top is the perfect cell's highest level, moved by r²SCAN's step from its k-point to the true top, and the gap of 3.0 eV is HSE06's by our DFT code. The 4f electrons of Pr are held in the core, so any band edge, level or trapping that they would bring is left out.", "A carrier is widely spread in the hybrid. In so small a cell its exchange with itself and the size correction then make its level too deep, so that isn't settled.", "As the Fermi level rises through the gap, the defect's charge goes from +2 to +1, then 0. (+2/+1) lies 2.68 eV above the valence-band top and 0.33 eV below the conduction-band bottom. (+1/0) isn't settled, and came out 2.94 eV above the valence-band top and 0.07 eV below the conduction-band bottom. No negative state was found to be stable in the gap.", "Counting from the valence-band top, the study from r²SCAN+rVV10's energies, in the same gap, has (+2/+1) at 2.51 eV; (+1/0) not settled. That study's energy at a charge of +1 isn't plain r²SCAN's, whose self-interaction tends to spread a carrier. The trapped electron's energy is taken from its orbital, as calculated in the same structure without that carrier.", "At a charge of +2, it has 6 S at 3.02 to 3.10 Å and 2 Cs at 4.41 Å, where Cs had 6 S at 3.50 Å and 6 Cs at 4.24 Å (of which 4 Cs are now 4.47 Å away). At a charge of +1, with one unpaired electron and 67% of the atoms' spin on one Pr, it has 6 S at 3.07 to 3.27 Å and 6 Cs at 4.34 to 4.41 Å, where Cs had 6 S at 3.50 Å and 6 Cs at 4.24 Å. At a charge of 0, with two unpaired electrons and 46% of the atoms' spin on one Pr, it has 6 S at 3.01 to 3.40 Å and 6 Cs at 4.36 to 4.39 Å, where Cs had 6 S at 3.50 Å and 6 Cs at 4.24 Å.", "At a charge of 0 a carrier has a wide orbital, which in so small a cell gains up to 0.09 eV too much by exchange with itself, so it may be bound that much less. With self-interaction taken out, the study in r²SCAN traps an electron 0.50 eV from the conduction-band bottom, at a charge of +1. Methods can differ by half an eV or more on such a carrier, even on one structure.", "No run was made at a negative charge, since the search stops where PBEsol shows no level of the defect's own for more electrons, so such a state isn't ruled out.", "HSE06 often makes so wide a gap too narrow, by a few tenths of an eV or, in the widest, by over 2 eV, so levels may lie further from one edge or both than is given, and one just inside the true gap may be missed.", "Another form of this crystal is 3 meV per atom lower, so this one may be unstable to a distortion that this supercell can't hold."]}, "run_times": {"this_property": ["Our DFT code, r²SCAN single point, 2 runs (4 atoms): 6 s (81 k-points) and 9 s (392 k-points) on 4 vCPUs (Intel Xeon).", "Our DFT code, r²SCAN single point with band energies, 3 runs (4 atoms): from 6 s (81 k-points, bands at 50 k-points) to 6 s (196 k-points, bands at 4 k-points) on 4 vCPUs (Intel Xeon), summing to 18 s.", "Our DFT code, HSE06 single point with band energies (4 atoms, 81 k-points, bands at 1 k-point): 16 s on 16 vCPUs (Intel Xeon).", "Our DFT code, r²SCAN DFPT Γ-point phonons, permittivity and Born charges with their ground state (4 atoms, 196 k-points, 256-point k-mesh for the field's response in a reduced basis, 672-point k-mesh for the sum of the electric susceptibility): 1.8 min on 16 vCPUs (Intel Xeon).", "pydefect, finite-size charge corrections, 15 runs: 2 to 4 s each on 4 vCPUs, summing to 35 s.", "Its runs, timed or not, include those on the perfect crystal, and the semilocal search for the defect's structures."]}}